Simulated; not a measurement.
{"formula": "Ag2HgSiTe3Se", "space_group": "Cm", "property": "Seebeck coefficient against doping and temperature", "of": {"carriers": "electrons"}, "method": {"name": "Boltzmann equation at a constant relaxation time, on r²SCAN's bands with spin–orbit coupling and without rVV10", "program": "The DFT code and BoltzTraP2 26.3.1", "known_error": "In our tests on 18 doped crystals with gaps under 1 eV in r²SCAN, it missed 76 measured coefficients by 24 μV/K in the median, and nine in ten by under 100."}, "notes": ["BoltzTraP2 interpolated the bands from 390 k-points that symmetry leaves distinct, and misses further points near the edges by about 1 meV.", "The undoped values hang on the gap, and the coefficient above all on the assumption that electrons and holes have the same relaxation time. At 300 K they hold only for a perfect crystal, since a real one's defects can outnumber so few carriers.", "Each mass is that of one parabolic band with as many electrons and the same conductivity or Seebeck coefficient. Those are of the electrons alone, and count the undoped crystal's own among them.", "The values without an axis are for grains of all orientations side by side. In so low a symmetry the axes are the conductivity's principal ones, which are found anew at each doping and temperature.", "While one sign of carrier conducts, the coefficient depends on how the relaxation time changes with energy, and not on its length. The second set of values has scattering in proportion to the density of states, which in doped crystals missed measurements by more, nearly always falling short, and sometimes had the wrong sign.", "Doping only moves the Fermi level in the static crystal's bands, which is crude at 10²¹ per cm³. Phonon drag and polarons are left out, and whether the crystal can be so doped or so heated isn't calculated.", "The remaining notes are on the crystal's structure and ground state.", "r²SCAN+rVV10 puts Cu's and Ag's filled d levels too high, so such a compound's gap is typically 0.6 to 1.1 eV too narrow, and can close."], "caution": "Some of these results are doubtful; see the notes after them.", "values": {"net_doping_per_cm3": [1e+18, 1e+19, 1e+20, 1e+21], "seebeck_coefficient_microvolt_per_K": {"300 K": [-336, -170, -78, -20], "600 K": [-440, -290, -144, -41], "900 K": [-226, -332, -194, -60]}, "seebeck_coefficient_with_scattering_by_density_of_states_microvolt_per_K": {"300 K": [-236, -84, -22, -7], "600 K": [-335, -174, -53, -13], "900 K": [-217, -226, -93, -19]}, "seebeck_coefficient_by_axis_microvolt_per_K": {"best conducting": {"300 K": [-337, -172, -85, -23], "600 K": [-444, -300, -155, -47], "900 K": [-237, -346, -207, -68]}, "second": {"300 K": [-338, -179, -76, -14], "600 K": [-461, -292, -139, -30], "900 K": [-287, -338, -185, -47]}, "third": {"300 K": [-331, -153, -59, -8], "600 K": [-398, -256, -112, -17], "900 K": [-112, -274, -154, -29]}}, "conductivity_over_relaxation_time_1e18_per_ohm_m_s": {"300 K": [0.15, 1.4, 11, 70], "600 K": [0.14, 1.2, 10, 68], "900 K": [0.47, 1.2, 9.5, 64]}, "conductivity_over_relaxation_time_by_axis_1e18_per_ohm_m_s": {"best conducting": {"300 K": [0.24, 2.2, 19, 140], "600 K": [0.22, 2.0, 18, 140], "900 K": [0.81, 2.0, 17, 130]}, "second": {"300 K": [0.12, 1.1, 9.3, 48], "600 K": [0.11, 0.98, 8.4, 46], "900 K": [0.33, 0.91, 7.5, 43]}, "third": {"300 K": [0.1, 0.92, 5.3, 17], "600 K": [0.079, 0.67, 4.6, 17], "900 K": [0.25, 0.55, 3.9, 16]}}, "undoped_seebeck_coefficient_microvolt_per_K": {"300 K": -226, "600 K": -191, "900 K": -174}, "undoped_seebeck_coefficient_with_scattering_by_density_of_states_microvolt_per_K": {"300 K": -403, "600 K": -240, "900 K": -194}, "undoped_seebeck_coefficient_by_axis_microvolt_per_K": {"best conducting": {"300 K": -116, "600 K": -160, "900 K": -184}, "second": {"300 K": -203, "600 K": -205, "900 K": -231}, "third": {"300 K": -610, "600 K": -264, "900 K": -70}}, "undoped_conductivity_over_relaxation_time_1e18_per_ohm_m_s": {"300 K": 0.0002, "600 K": 0.048, "900 K": 0.43}, "undoped_conductivity_over_relaxation_time_by_axis_1e18_per_ohm_m_s": {"best conducting": {"300 K": 0.00035, "600 K": 0.082, "900 K": 0.75}, "second": {"300 K": 0.00014, "600 K": 0.033, "900 K": 0.3}, "third": {"300 K": 0.00011, "600 K": 0.028, "900 K": 0.24}}, "undoped_carriers_of_each_sign_per_cm3": {"300 K": 800000000000000.0, "600 K": 2.5e+17, "900 K": 2.8e+18}, "fermi_level_above_the_conduction_band_bottom_eV": {"300 K": [-0.02, 0.05, 0.19, 0.49], "600 K": [-0.13, -0.01, 0.16, 0.48], "900 K": [-0.18, -0.09, 0.12, 0.47]}, "conductivity_mass_in_electron_masses": {"300 K": [0.18, 0.2, 0.25, 0.4], "600 K": [0.22, 0.23, 0.27, 0.42], "900 K": [0.26, 0.27, 0.3, 0.44]}, "seebeck_mass_in_electron_masses": {"300 K": [0.29, 0.34, 0.59, 0.66], "600 K": [0.44, 0.47, 0.62, 0.68], "900 K": [0.57, 0.58, 0.66, 0.68]}, "highest_power_factor_over_relaxation_time_1e10_W_per_m_K2_s": {"300 K": 7.4, "600 K": 24, "900 K": 41}, "doping_at_that_power_factor_per_cm3": {"300 K": 3e+20, "600 K": 2e+20, "900 K": 3e+20}, "seebeck_coefficient_at_that_power_factor_microvolt_per_K": {"300 K": -52, "600 K": -104, "900 K": -137}, "with_a_coefficient_of_at_least_100_microvolt_per_K": {"highest_power_factor_over_relaxation_time_1e10_W_per_m_K2_s": {"300 K": 6.1}, "doping_at_that_power_factor_per_cm3": {"300 K": 5e+19}, "seebeck_coefficient_at_that_power_factor_microvolt_per_K": {"300 K": -100}}, "gap_of_these_bands_eV": 0.44}, "structure": {"cell": {"a": 8.889, "b": 8.701, "c": 7.447, "beta": 125.55}, "sites": [["Ag", "4b", 0, 0.2259, 0], ["Hg", "2a", 0.4059, 0, 0.4877], ["Si", "2a", 0.9628, 0, 0.532], ["Te", "2a", 0.3158, 0, 0.7897], ["Te", "4b", 0.3719, 0.2748, 0.27], ["Se", "2a", 0.8376, 0, 0.7218]], "relaxed_in": "r²SCAN+rVV10", "starting_structure": "a calculated one from the Open Quantum Materials Database"}, "ground_state": {"method": "r²SCAN+rVV10", "program": "dft", "energy_above_hull_meV_per_atom": 45, "magnetic_order": "none"}, "notes_on_the_results": {"notes": ["The undoped crystal's own electrons and holes change the coefficient by 10 μV/K or more up to 10¹⁸ per cm³ at 600 K and up to 10¹⁹ at 900 K, and the second set's often at heavier doping and lower temperature too. Those values hang on the gap, and on giving electrons and holes the same relaxation time. r²SCAN usually makes a gap too narrow. HSE06 gives these bands a gap of 0.83 eV.", "The bands have a gap of 0.44 eV, against a gap of 0.53 eV without spin–orbit coupling.", "Within 0.3 eV of their bottom, the conduction bands have minima at Γ (one valley), at the zone-boundary point k = (1, 0, −0.5) (one valley, 0.03 eV higher) and at the zone-boundary point k = (0, 1, 0) (one valley, 0.12 eV higher). Here k is in the reciprocal axes of the conventional cell. Valleys with a barrier of under 15 meV between them count as one.", "The highest power factor is sought among the dopings of 10¹⁷ to 10²¹ per cm³ that give the coefficient the carriers' own sign, and leave the Fermi level within 0.5 eV of the gap. At 300 K its coefficient is under 100 μV/K in size, so the carriers' own conduction of heat would leave a poor thermoelectric.", "The remaining notes are on the crystal's structure and ground state.", "The crystal's relaxation moved far from the starting structure."]}, "run_times": {"this_property": ["r²SCAN single point, 2 runs (8 atoms): 20 s (36 k-points) and 98 s (180 k-points) on 4 vCPUs (Intel Xeon).", "r²SCAN single point with band energies, 2 runs (8 atoms, 100 k-points): 19 s (bands at 5 k-points) and 61 s (bands at 177 k-points) on 4 vCPUs (Intel Xeon).", "r²SCAN+SOC single point with band energies, 4 runs (8 atoms, 75 k-points): from 24 s (bands at 55 k-points) to 66 s (bands at 133 k-points) on 16 vCPUs, summing to 3.5 min.", "BoltzTraP2, band interpolation and Boltzmann transport (8 atoms, 10 bands, 390 irreducible k-points): 21 s on 4 vCPUs (AMD EPYC).", "BoltzTraP2, band interpolation and search for valleys (8 atoms, 10 bands, 390 irreducible k-points): 18 s on 4 vCPUs (AMD EPYC).", "Together these used 71 vCPU-minutes."]}}